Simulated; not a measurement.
{"property": "capture of carriers at a defect's level", "host": "Hf₀.₅Zr₀.₅O₂ in hafnia's polar orthorhombic form, with Hf and Zr in alternate (001) planes", "formula": "HfZrO4", "space_group": "Pc", "defect": "Mg on a site of Hf next to Si on a site of Hf", "symbol": "Mg_Hf–Si_Hf", "level": "(0/-1)", "method": "Every value is calculated by DFT, and not measured, in our plane-wave PAW DFT code. Each is under its method's name: the screened hybrid HSE06; DD-r²SCAN, which is r²SCAN with a share of 1/ε∞ = 0.205 of unscreened exact exchange; the middle-range hybrid HISS; or plain r²SCAN, whose gap is too narrow. The cell has 144 sites, on r²SCAN's lattice, with one mean-value k-point and smooth cutoffs centred on 510 eV (HSE06 and HISS) and 540 eV (DD-r²SCAN and r²SCAN). Each charge's start came from a search of many sites, shapes and spins in r²SCAN and HSE06, on an earlier build. HSE06 relaxed those starts. To find two states that a downhill path joins, one charge's structure is then given the other charge and relaxed. Each method relaxed both states at those spins, and followed each along the line through the minima, with closed shells kept unpolarised. Lower electronic states were searched for at both minima's structures, and not at the other points. The points take a looser SCF tolerance than the default, which moved a test's energy by under 0.2 meV. Where the carrier leaves its orbital on the defect, the difference of the two curves is extended as a straight line. Levels have Kumagai and Oba's correction (Phys. Rev. B 89, 195205), and count from that method's own band edges. The ions beyond the cell are added, as a second vibration that a point charge displaces, to the relaxation energies, Huang–Rhys factors, light, barriers and cross-sections. Cross-sections follow Alkauskas, Yan and Van de Walle (Phys. Rev. B 90, 075202), on each method's anharmonic curves. All take HSE06's electron–phonon coupling with the bands within 26 meV of the edge, uncorrected for the cell's charge, and a point charge's Sommerfeld factor at HSE06's harmonic mean mass. That analysis is by our own code. There is no spin–orbit coupling, dispersion term, vibrational entropy or narrowing of the gap by vibrations.", "lab_check": {"result": "This kind missed most of the marks that were set before it was compared with measurements. Only its levels passed. The figures are HSE06's, mostly for Si, Ge and GaN, and no gate oxide or silicon nitride was checked.", "levels": "Passed in HSE06 and DD-r²SCAN, and missed in the other two. 55 of 57 were found, and missed by 0.13 eV on average (10% of the gap), and by up to 0.67. DD-r²SCAN's missed by 0.13, HISS's by 0.18 and r²SCAN's by 0.28. Differences within a host missed by 0.14 eV, which is 90% of their mean size, though those over 0.2 eV had the right sign in 93% of pairs. The only three in oxides (Ga₂O₃ and ZnO) were all about 0.4 eV too shallow (34 to 71% of their depth). HSE06's gaps of GaN and AlN are 8% too narrow, and the other hybrids' 5 to 16% too wide. Oxides' gaps may be further off.", "relaxation_energies": "Missed. 20 were too large by 0.17 eV on average (53% of the measured mean), as an offset and not a factor, and the other hybrids' were larger still. In GaN about 0.07 eV of that comes from how the measured ones are defined. Changes within a host were good to 28%, and those over 0.1 eV had the right sign in 96% of pairs. Ten phonon energies were 37% too low, largely as they leave out the ions beyond the cell.", "light": "Missed. All 16 energies were too low, by 0.45 eV on average (17%; DD-r²SCAN's missed by 12% and HISS's by 11%) and by up to 1.3 in ZnO, though changes over 0.2 eV within a host all had the right sign. Ten widths in GaN were within 11% on average, but their order was unreliable.", "cross_sections": "Missed badly. 30 of 44 got a value. The 16 that release under three times their relaxation energy were off by a median factor of 10, and by up to 10⁵. The other 14 were off by a median factor of about 6,000, and by up to 10¹⁰ or more, nearly all too low, as were all 7 at attractive centres.", "barriers": "Missed. The cross-sections' own had a value for only 11, which missed by 0.02 eV on average, or as much as their size. Of the 16 classical barriers on the curves, 8 were under 0.1 eV, and the rest were 0.12 to 2.3 eV. So a high barrier or a small cross-section here doesn't show that the real capture is slow."}, "known_error": "A random sample, of 69 levels of 25 defects, was repeated in HSE06 in a cell about twice as large, at one k-point. In gaps over 2 eV the levels moved by 0.3% of the gap on average, the relaxation energies by 1.5% of their mean and the barriers by 5% of theirs. In narrower gaps those were 1.3%, 7% and 27%, the last mostly in a few cases. Cross-sections typically moved under twofold, but at worst by over 10⁵ (in Ge). By the later, fuller set of those repeats, about one in nine distances between the minima, and one in seven Huang–Rhys factors, moved by 10% or more. Searching 26 crossings in all coordinates changed their barriers by about 20% of their mean, and lowered 5 by over 0.1 eV. In a small cell, VASP's HSE06 repeated 172 sums of the two relaxation energies to 0.3% of their mean in the wider gaps, and to 0.5% in the narrower. In one more it ended in another electronic state, and was 55% higher. A barrier that rests on an extended curve is rough. Searching 61 defects again, with three times the random moves, found a lower state at 7 of their 183 stable charges (4%).", "definitions": "Q is the mass-weighted distance along the straight line from the higher charge's minimum (x = 0) to the lower's (x = 1). A charge's relaxation energy is its energy at the other's structure above its own minimum. Its phonon energy is from the cell's curvature along Q about that minimum, and its Huang–Rhys factor counts the phonons in its relaxation. A barrier on the curves is the least classical energy at which the two states meet, with the carrier at its band's edge. Tunnelling or a crossing off the line can make a real activation energy far lower, and a repulsive centre's field adds to it. Marcus's is (released − λ)²/4λ, for the mean relaxation energy λ, where the two are within twofold. A capture is inverted if it releases more than the final charge's relaxation energy. Light's energies are vertical ones, between the level and that band's edge. They're given where they lie in the gap and both charges keep the carrier on the defect, and don't show that it glows. A width is at half height, for a Gaussian. It takes one vibration along the line for all those in the cell, and so is narrower than they would give wherever soft and stiff ones both take part. A cross-section is for direct capture by many phonons alone, into one final structure, and is the coefficient over √(3kT/m), with the density-of-states mass. It leaves out capture through excited or hydrogen-like states, other vibrations, Auger capture and light, so a real one can be far larger. The carrier is taken to be in its band, though many oxides trap holes by themselves. A host's atom between the sites, with an empty site beside it, has sometimes just swung aside by about 1 Å, with its bonds whole. A small v is a vacancy.", "notes_with_values_in_HSE06_unless_they_name_another_method": ["In this host HSE06 traps a hole with no defect, about 0.35 eV from its band's edge. So a defect binds one only by as much as its level is deeper than that.", "Some of these results are doubtful; see the notes after them."], "band_gap_eV": {"HSE06": 5.62, "DD-r²SCAN": 6.33, "HISS": 6.49, "r²SCAN": 4.47}, "level_above_valence_band_eV": {"HSE06": 2.43, "DD-r²SCAN": 2.57, "HISS": 2.99, "r²SCAN": 1.41}, "distance_between_the_minima_u½Å": {"HSE06": 4.22, "DD-r²SCAN": 4.39, "HISS": 4.54, "r²SCAN": 4.07}, "longest_move_of_an_atom_Å": {"HSE06": 0.72, "DD-r²SCAN": 0.75, "HISS": 0.78, "r²SCAN": 0.7}, "part_of_each_relaxation_energy_from_ions_beyond_the_cell_eV": 0.29, "states": [{"charge": 0, "net_spin_μB": 0, "structure_in_HSE06": "One O lies between the sites, with 1 O at 1.45 Å, 1 Mg at 1.96 Å and 1 Zr at 2.15 Å. One Mg lies 0.33 Å from a 7-fold site of Hf, with 7 O at 1.96 to 2.45 Å. One Si lies on a 7-fold site of Hf, with 4 O at 1.67 to 1.70 Å. A 3-fold site of O is empty, 1.09 Å from the O, 2.32 Å from the Mg and 2.26 Å from the Si.", "relaxation_is_a_rough_one_from_an_extended_curve_in": "r²SCAN", "relaxation_energy_eV": {"HSE06": 3.05, "DD-r²SCAN": 3.17, "HISS": 3.83, "r²SCAN": 2.16}, "phonon_energy_meV": {"HSE06": 71, "DD-r²SCAN": 71, "HISS": 78, "r²SCAN": 66}, "Huang_Rhys_factor": {"HSE06": 42.0, "DD-r²SCAN": 44.0, "HISS": 49.0, "r²SCAN": 32.0}}, {"charge": -1, "net_spin_μB": 1, "structure_in_HSE06": "One Mg lies on a 7-fold site of Hf, with 6 O at 1.95 to 2.26 Å. One Si lies on a 7-fold site of Hf, with 4 O at 1.67 to 1.71 Å. Those two atoms are 3.96 Å apart.", "relaxation_is_a_rough_one_from_an_extended_curve_in": "HSE06, DD-r²SCAN, HISS and r²SCAN", "relaxation_energy_eV": {"HSE06": 3.92, "DD-r²SCAN": 4.14, "HISS": 4.48, "r²SCAN": 3.62}, "phonon_energy_meV": {"HSE06": 30, "DD-r²SCAN": 30, "HISS": 30, "r²SCAN": 30}, "Huang_Rhys_factor": {"HSE06": 120.0, "DD-r²SCAN": 130.0, "HISS": 140.0, "r²SCAN": 110.0}}], "electron_capture": {"reaction": "Mg_Hf–Si_Hf(0) + e⁻ → Mg_Hf–Si_Hf(-1)", "centre": "neutral", "energy_released_eV": {"HSE06": 3.19, "DD-r²SCAN": 3.76, "HISS": 3.51, "r²SCAN": 3.05}, "barrier_rests_on_an_extended_curve_in": "HSE06, DD-r²SCAN, HISS and r²SCAN", "barrier_on_the_curves_eV": {"HSE06": 0.05, "DD-r²SCAN": 0.01, "HISS": 0.08, "r²SCAN": 0.03}, "Marcus's_barrier_eV": {"HSE06": 0.01, "DD-r²SCAN": 0.0, "HISS": 0.03, "r²SCAN": 0.0}, "no_cross_section": "No usable electron–phonon coupling was obtained."}, "hole_capture": {"reaction": "Mg_Hf–Si_Hf(-1) + h⁺ → Mg_Hf–Si_Hf(0)", "centre": "attractive", "energy_released_eV": {"HSE06": 2.43, "DD-r²SCAN": 2.57, "HISS": 2.99, "r²SCAN": 1.41}, "barrier_on_the_curves_eV": {"HSE06": 0.08, "DD-r²SCAN": 0.07}, "Marcus's_barrier_eV": {"HSE06": 0.08, "DD-r²SCAN": 0.08, "HISS": 0.08, "r²SCAN": 0.19}, "no_cross_section": "No usable electron–phonon coupling was obtained."}, "agreement_between_methods": {"the_level_lies": {"in the gap's lower half": "HSE06, DD-r²SCAN, HISS and r²SCAN"}, "the_lower_barrier_on_the_curves_is": {"neither, within 0.05 eV or both too high": "HSE06 and HISS", "the electron's": "DD-r²SCAN and r²SCAN"}, "the_electron's_capture_is": {"not inverted": "HSE06, DD-r²SCAN, HISS and r²SCAN"}, "the_hole's_capture_is": {"not inverted": "HSE06, DD-r²SCAN, HISS and r²SCAN"}, "range_of_λ_among_the_hybrids_as_percent_of_its_mean": 18}, "atoms_in_HSE06": {"orbital_that_takes_the_carrier": "By Löwdin's projections at x = 0.43 and one k-point, which can make like atoms differ, it has 47% on O1 (mostly p) and 36% on O2 (mostly p), and 2% on the half of the atoms that is furthest from the defect.", "bonds_and_near_distances_that_change_most_Å_from_0_to_-1": ["O2–O1 1.447 → 2.271", "O11–Mg1 2.351 → 2.611", "O2–Mg1 2.448 → 2.258", "Zr3–O5 2.476 → 2.307", "Zr2–O2 2.258 → 2.098", "Zr1–O2 2.836 → 2.978"], "columns": "atom | place at x = 0, in Å from the defect's middle | move to x = 1, in Å | moments at x = 0 and 1, in μB | Bader charges likewise", "nearest_atoms": ["O1 | 1.04 -0.05 -0.54 | -0.72 0.03 -0.06 | 0.00 0.71 | -0.74 -0.92", "Mg1 | 0.87 1.60 0.50 | 0.12 -0.14 -0.01 | 0.00 0.01 | 1.77 1.77", "Si1 | -1.90 -1.21 0.46 | 0.00 -0.03 0.00 | 0.00 0.01 | 3.27 3.27", "O2 | 2.47 0.11 -0.61 | 0.10 0.11 0.05 | 0.00 0.19 | -0.80 -1.28", "O3 | -2.57 0.09 -0.35 | 0.01 -0.03 0.00 | 0.00 0.02 | -1.57 -1.56", "O4 | -1.18 -0.41 1.76 | -0.03 -0.04 0.03 | 0.00 0.01 | -1.55 -1.54", "O5 | -0.97 -2.03 -0.68 | -0.10 -0.13 -0.02 | 0.00 0.03 | -1.57 -1.55", "O6 | -2.95 -2.23 1.32 | -0.02 -0.01 0.01 | 0.00 0.00 | -1.55 -1.55", "O7 | -0.54 2.38 1.61 | 0.04 -0.03 -0.05 | 0.00 0.00 | -1.42 -1.42", "O8 | 2.14 2.77 1.60 | 0.03 -0.02 0.01 | 0.00 0.00 | -1.42 -1.42", "Zr1 | 0.63 -1.29 -2.25 | -0.05 0.03 0.04 | 0.00 0.00 | 2.74 2.73", "O9 | 1.99 2.71 -1.00 | -0.01 0.04 0.02 | 0.00 0.00 | -1.42 -1.42", "O10 | 1.44 0.33 2.18 | 0.01 -0.03 -0.01 | 0.00 0.00 | -1.37 -1.39", "O11 | -0.76 2.38 -1.00 | -0.06 0.11 -0.07 | 0.00 0.00 | -1.39 -1.35", "Hf1 | 3.56 -1.45 0.35 | -0.05 0.11 -0.05 | 0.00 0.01 | 2.77 2.77", "Zr2 | 3.17 1.41 -2.32 | -0.03 -0.06 0.09 | 0.00 0.01 | 2.74 2.75", "Zr3 | -2.12 -3.65 -2.16 | 0.01 0.01 0.03 | 0.00 0.00 | 2.75 2.75"]}, "curves_in_HSE06": {"columns": "x | Q in u½Å | the cell's energy in eV above its own minimum, of Mg_Hf–Si_Hf(0) | of Mg_Hf–Si_Hf(-1). Brackets mark a point that the curve leaves out, as one charge's electrons are changing their state there or before it, and a dash one that wasn't obtained.", "points": ["-0.38 | -1.61 | 2.660 | (5.866)", "-0.30 | -1.27 | 1.450 | (4.658)", "-0.21 | -0.91 | 0.638 | (3.848)", "-0.14 | -0.58 | 0.230 | (3.442)", "0.00 | 0.00 | 0.000 | (3.205)", "0.14 | 0.60 | 0.168 | 2.512", "0.29 | 1.21 | 0.557 | 1.582", "0.43 | 1.81 | 1.045 | 0.895", "0.57 | 2.41 | 1.552 | 0.447", "0.71 | 3.02 | 2.027 | 0.178", "0.86 | 3.62 | 2.437 | 0.041", "1.00 | 4.22 | 2.767 | 0.000", "1.26 | 5.32 | 3.169 | 0.115", "1.60 | 6.77 | (3.643) | 0.583", "1.94 | 8.19 | – | 1.400", "2.28 | 9.64 | – | 2.687"]}, "host_crystal": {"primitive_cell_Å": ["0.0000 5.0511 0.0000", "-0.0077 0.0000 5.0781", "5.2654 0.0000 -0.0080"], "supercell_matrix": [[-2, 1, -1], [1, -2, -1], [-1, -2, 1]], "nearest_image_Å": 12.5, "means_over_directions_in_r²SCAN": {"optical_permittivity": 4.88, "static_permittivity": 23.6, "mean_longitudinal_optical_phonon_meV": 83}, "masses_of_one_band_and_valley_in_HSE06": {"electron": {"density_of_states": 1.8, "harmonic_mean": 1.8}, "hole": {"density_of_states": 2.5, "harmonic_mean": 1.7}}}, "notes_on_the_results": {"notes_with_values_in_HSE06_unless_they_name_another_method": ["At the other charge's structure Mg_Hf–Si_Hf(0) has a lower electronic state than the one whose values are given: by 0.57 eV in HSE06 (net spin 2 μB), 0.85 eV in DD-r²SCAN (net spin 2 μB) and 1.05 eV in HISS (net spin 2 μB).", "This Mg_Hf–Si_Hf(-1) lies 0.48 eV above the lowest that was found at that charge, and so is metastable. The level between the two charges' lowest states is at 1.95 eV from the valence band's edge.", "Mg_Hf–Si_Hf(-1) is never the lowest charge (a negative U), by at least 0.32 eV: 0 and -2 are equal at 1.64 eV from the valence band's edge.", "In HSE06, DD-r²SCAN, HISS and r²SCAN an atom moves by over 0.6 Å, so one straight vibration describes the change only roughly."]}, "run_times": ["HSE06 relaxation and search for lower electronic states in our DFT code, 4 runs (144 atoms): 29 to 39 s each on one H100.", "HSE06 in our DFT code: both charges' relaxations, the points of both curves, and the searches for lower electronic states (144 atoms): 306 s on one H100.", "HSE06 relaxation of the perfect supercell, and band edges in the primitive cell, in our DFT code (144 atoms): 24 s on one H200.", "DD-r²SCAN in our DFT code: both charges' relaxations, the points of both curves, and the searches for lower electronic states (144 atoms): 422 s on one H100.", "DD-r²SCAN relaxation of the perfect supercell, and band edges in the primitive cell, in our DFT code (144 atoms): 24 s on one H200.", "HISS in our DFT code: both charges' relaxations, the points of both curves, and the searches for lower electronic states (144 atoms): 550 s on one H100.", "HISS relaxation of the perfect supercell, and band edges in the primitive cell, in our DFT code (144 atoms): 34 s on one H200.", "r²SCAN in our DFT code: both charges' relaxations, the points of both curves, and the searches for lower electronic states (144 atoms): 1,416 s on 32 vCPUs (AMD EPYC 9755).", "r²SCAN relaxation of the perfect supercell, and band edges in the primitive cell, in our DFT code (144 atoms): 17 s on 32 vCPUs (AMD EPYC)."]}